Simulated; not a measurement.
{"material": "amorphous SiO₂/largely crystalline HfO₂ with an oxide layer of 75% Tb and 25% P", "family": "dipole layers between amorphous silica and largely crystalline hafnia", "design": {"dopant": "Tb", "codopant": "P", "share": 25}, "added_cations_1e14_per_cm2": {"P": 1.81, "Tb": 5.44}, "method": "Learned potentials made this structure. NEP89 quenched the two films, and PET-MAD relaxed them, and then, with every mass set to 25 u, melted the middle of the stack at 5000 K, held it at 3200 K for 4.5 ps, cooled it to 1400 K in 9 ps and then to 100 K, and relaxed it. r²SCAN in our DFT code at 500 eV (PAW, Γ point, dipole correction) then relaxed it for up to 12 steps, towards 0.12 eV/Å. Atoms tagged 0 stayed where the potentials put them, and those tagged 2 moved as one body. The undoped stacks' and crystalline oxides' values were calculated beforehand in our DFT code, with the same PAW files. A threshold shift is the vacuum step of a blank, which is the same stack with a layer of HfO₂, less this stack's. The learned potential is poor for open 4f shells, so it melted Y in place of Tb, and only the DFT relaxation tells the two apart. There Tb is trivalent, with its 4f electrons held in the core, so their levels are left out of the gap. In trials with P alone, no chain of bonds joined the silica to the hafnia in 3 of 16 cells. The shift of such a cell is that of two separate faces with the oxide between them, and not of a bonded gate stack.", "check_against_measurements": "This method missed its check: for six elements, differences between mean shifts were 0.32 V off, where 0.25 was allowed and predicting no change gives 0.44. That supports a large change's direction, and not its size. The other quantities are unchecked. No measured shift was compared for P. No measured shift was compared for Tb.", "limits": "There is no silicon channel, gate metal or fixed charge, and the layer was put at the interface by hand. The potentials have no explicit long-range electrostatics. PET-MAD's energies favour large dipoles more than r²SCAN's do, so it probably exaggerates differences between layers. The slab's free faces can set its gap. The melt's height is fixed by an assumed volume for each oxide, which the added thickness mostly repeats.", "note": "This is one small glass. Its step scatters from glass to glass by 0.6 to 1.2 V, depending on the layer, so only the mean of many is a prediction. A state's shares are as our DFT code divides it among the atoms, and another division would give other shares.", "caution": "Some of these results are doubtful; see the notes after them.", "zero_of_the_shifts": "The blank only adds HfO₂ to HfO₂, which should shift nothing, yet its vacuum step lies 0.26 ± 0.05 V from that of the stack with no layer, for an unknown cause. So the zero of these shifts is unsure by about that much, and those from the blank were mostly more negative than the measured ones.", "threshold_shift_of_all_cells_V": {"mean": -0.314, "standard_error": 0.079, "cells": 126, "mean_from_the_stack_with_no_layer": -0.048}, "r2SCAN": {"vacuum_step_hafnia_less_silica_eV": -1.978, "slab_gap_eV": 3.293, "highest_filled_state_shares": {"O": 0.95, "Si": 0.05, "Hf": 0.0, "Tb": 0.01, "P": 0.0}, "lowest_empty_state_shares": {"O": 0.39, "Si": 0.0, "Hf": 0.61, "Tb": 0.0, "P": 0.0}, "threshold_shift_V": 0.338, "largest_force_left_eV_per_angstrom": 0.238, "dopants": {"P": {"effective_coordination_number": 3.9, "oxygen_bond_angstrom": 1.538, "share_of_its_oxygens_on_Si": 0.12, "share_of_its_oxygens_on_Hf": 0.38}, "Tb": {"effective_coordination_number": 5.62, "oxygen_bond_angstrom": 2.27, "share_of_its_oxygens_on_Si": 0.46, "share_of_its_oxygens_on_Hf": 0.43}}, "Si_O_Si_bridges": 41, "oxygens_on_one_Si": 13, "O_O_bonds": 0}, "HSE06_on_that_structure": {"vacuum_step_hafnia_less_silica_eV": -2.132, "slab_gap_eV": 4.367}, "structure_from_the_learned_potentials": {"cell_angstrom": [10.5, 10.5, 30.0], "elements": "O O Si O Si O Si O O O O Si O Si O O Si O O O O O O Si O O O O Si O O O Si Si Si O O Si O O Si O Si O O Si Si O O Si O Si Si O Si Si O O O O O O O O O O O Si O O Si Si O O Hf Hf O O O Hf Hf O O O O Hf Hf O Hf O Hf Hf O O O O O O O Hf Hf O O O O O O O O O Hf Hf O O O Hf Hf O O Hf O Hf O O O O Hf O Hf Hf O Hf Hf O O O O O Hf O Hf O O O O O O O Tb Tb O O O O O O O O P Tb O P Tb Tb O Tb", "tags": "0000110011101101010100000011000010000101101100111010111101000110010010101112212211121221222121112122111121111221121212222122211122211222121212211111111111111111111111", "positions_angstrom": [[2.664, 7.051, 7.672], [5.564, 3.476, 8.143], [6.219, 0.589, 7.173], [2.446, 10.055, 9.083], [4.909, 3.924, 12.1], [6.964, 1.546, 10.968], [6.163, 3.412, 6.643], [1.375, 8.033, 5.639], [9.163, 0.524, 9.971], [6.836, 6.431, 10.155], [9.068, 9.607, 12.298], [8.824, 4.387, 7.461], [5.06, 5.527, 11.924], [7.584, 2.366, 12.274], [7.292, 1.156, 8.285], [0.53, 6.638, 12.155], [5.41, 6.345, 6.149], [4.319, 7.1, 10.029], [6.736, 7.254, 5.84], [0.401, 9.208, 10.609], [0.376, 8.959, 7.89], [8.032, 5.595, 8.141], [9.531, 3.603, 8.701], [0.558, 3.048, 8.723], [3.46, 4.846, 8.722], [6.916, 9.828, 6.439], [3.702, 3.838, 13.124], [6.838, 9.687, 10.209], [0.179, 8.973, 6.292], [4.008, 6.889, 5.455], [3.392, 2.081, 8.743], [5.607, 4.732, 5.825], [0.118, 2.773, 11.764], [7.649, 8.38, 6.631], [3.836, 6.4, 8.599], [9.908, 4.815, 6.32], [5.872, 1.86, 6.176], [9.936, 10.438, 11.259], [5.21, 6.528, 7.748], [1.502, 7.41, 9.749], [0.874, 7.277, 15.917], [7.77, 8.082, 8.241], [5.58, 6.755, 11.082], [9.385, 7.027, 10.034], [9.162, 8.438, 5.993], [3.307, 0.58, 8.121], [8.022, 6.815, 9.185], [0.284, 1.11, 11.987], [8.987, 3.028, 11.781], [0.934, 4.253, 6.215], [0.806, 3.694, 12.824], [4.21, 3.451, 9.007], [7.531, 0.555, 9.776], [7.757, 1.205, 13.39], [1.317, 8.93, 9.187], [6.654, 7.389, 14.024], [0.987, 2.714, 5.593], [4.595, 3.363, 10.584], [1.383, 4.032, 7.744], [1.86, 5.415, 5.581], [4.829, 0.07, 7.869], [0.877, 2.998, 10.292], [6.382, 3.401, 12.613], [2.594, 0.757, 6.666], [7.766, 3.491, 6.661], [1.779, 6.061, 15.265], [0.278, 0.039, 5.786], [2.464, 6.873, 6.052], [6.367, 7.602, 12.315], [0.528, 1.597, 7.975], [0.248, 7.351, 10.823], [1.073, 1.298, 6.445], [1.952, 5.183, 18.84], [9.889, 3.448, 20.94], [8.601, 5.172, 20.396], [2.337, 8.722, 24.124], [0.867, 8.725, 22.731], [2.207, 1.944, 19.042], [8.838, 8.733, 22.523], [2.339, 1.72, 24.124], [0.534, 6.726, 18.848], [7.504, 0.1, 20.347], [4.751, 3.317, 17.157], [1.192, 10.473, 24.545], [10.053, 0.16, 20.828], [2.338, 5.218, 24.122], [10.255, 3.471, 23.008], [4.316, 3.492, 20.8], [7.592, 5.223, 24.108], [3.636, 6.97, 24.494], [5.001, 6.972, 23.018], [3.373, 1.716, 17.298], [3.635, 10.471, 24.499], [6.985, 5.101, 18.099], [3.146, 8.958, 14.964], [4.548, 8.874, 18.894], [8.838, 1.722, 22.526], [2.361, 3.005, 16.36], [0.87, 5.22, 22.725], [4.999, 10.472, 23.021], [3.256, 5.429, 20.402], [10.026, 6.893, 20.793], [4.784, 10.44, 20.894], [2.139, 7.239, 20.228], [3.584, 8.726, 22.538], [8.986, 0.508, 16.394], [1.785, 7.682, 17.283], [7.369, 3.4, 20.227], [4.563, 5.207, 18.964], [6.113, 8.723, 22.725], [5.002, 3.471, 23.018], [3.512, 1.571, 20.496], [7.53, 6.93, 20.364], [6.116, 1.72, 22.732], [9.6, 5.298, 18.751], [10.257, 6.972, 23.007], [3.436, 8.708, 20.538], [8.888, 6.975, 24.476], [6.445, 10.47, 24.543], [7.59, 8.723, 24.11], [8.841, 5.224, 22.523], [5.772, 3.605, 18.836], [1.191, 3.472, 24.545], [8.887, 10.475, 24.486], [3.588, 1.719, 22.538], [2.142, 10.359, 17.513], [0.812, 0.134, 19.013], [4.434, 7.043, 17.043], [7.593, 1.721, 24.114], [10.253, 10.475, 23.011], [3.636, 3.468, 24.494], [8.618, 8.721, 20.238], [8.706, 1.805, 20.455], [6.116, 5.223, 22.724], [6.446, 3.476, 24.539], [1.194, 6.969, 24.539], [4.643, 6.962, 20.877], [8.886, 3.474, 24.479], [3.572, 8.834, 16.908], [3.587, 5.218, 22.538], [6.025, 10.399, 18.824], [0.869, 1.723, 22.729], [6.447, 6.974, 24.538], [7.385, 8.825, 14.268], [7.308, 1.561, 18.033], [4.89, 1.668, 19.052], [4.799, 0.041, 17.017], [0.254, 8.456, 15.041], [5.913, 6.994, 18.738], [8.479, 5.212, 16.536], [10.262, 8.82, 18.963], [10.173, 6.57, 16.788], [9.711, 1.53, 18.548], [2.203, 10.308, 20.442], [5.079, 7.542, 14.489], [7.275, 8.814, 18.593], [8.82, 3.032, 16.654], [3.143, 7.463, 12.906], [3.944, 8.403, 13.755], [2.101, 5.367, 13.162], [4.577, 9.573, 13.018], [8.689, 1.674, 17.296], [9.239, 9.877, 14.494], [3.158, 5.011, 16.898], [7.408, 6.214, 14.802], [6.643, 9.962, 12.353]]}, "structure_after_r2SCAN": {"cell_angstrom": [10.5, 10.5, 30.0], "elements": "O O Si O Si O Si O O O O Si O Si O O Si O O O O O O Si O O O O Si O O O Si Si Si O O Si O O Si O Si O O Si Si O O Si O Si Si O Si Si O O O O O O O O O O O Si O O Si Si O O Hf Hf O O O Hf Hf O O O O Hf Hf O Hf O Hf Hf O O O O O O O Hf Hf O O O O O O O O O Hf Hf O O O Hf Hf O O Hf O Hf O O O O Hf O Hf Hf O Hf Hf O O O O O Hf O Hf O O O O O O O Tb Tb O O O O O O O O P Tb O P Tb Tb O Tb", "tags": "0000110011101101010100000011000010000101101100111010111101000110010010101112212211121221222121112122111121111221121212222122211122211222121212211111111111111111111111", "positions_angstrom": [[2.664, 7.051, 7.672], [5.564, 3.476, 8.143], [6.219, 0.589, 7.173], [2.446, 10.055, 9.083], [4.798, 4.038, 12.078], [6.873, 1.605, 10.893], [6.163, 3.412, 6.643], [1.375, 8.033, 5.639], [9.084, 0.464, 9.948], [6.859, 6.503, 10.212], [8.784, 9.63, 12.249], [8.824, 4.387, 7.461], [5.047, 5.619, 11.908], [7.46, 2.47, 12.178], [7.292, 1.156, 8.285], [0.386, 6.474, 12.078], [5.41, 6.345, 6.149], [4.299, 7.155, 9.994], [6.736, 7.254, 5.84], [0.324, 9.183, 10.646], [0.376, 8.959, 7.89], [8.032, 5.595, 8.141], [9.531, 3.603, 8.701], [0.558, 3.048, 8.723], [3.46, 4.846, 8.722], [6.916, 9.828, 6.439], [3.582, 3.967, 13.086], [6.661, 9.743, 10.156], [0.179, 8.973, 6.292], [4.008, 6.889, 5.455], [3.392, 2.081, 8.743], [5.607, 4.732, 5.825], [0.014, 2.714, 11.743], [7.649, 8.38, 6.631], [3.836, 6.4, 8.599], [9.908, 4.815, 6.32], [5.872, 1.86, 6.176], [9.786, 10.37, 11.27], [5.21, 6.528, 7.748], [1.519, 7.442, 9.781], [0.275, 7.677, 15.799], [7.77, 8.082, 8.241], [5.539, 6.837, 11.043], [9.412, 7.015, 9.95], [9.162, 8.438, 5.993], [3.307, 0.58, 8.121], [8.018, 6.814, 9.176], [0.104, 1.062, 12.004], [8.893, 3.053, 11.704], [0.934, 4.253, 6.215], [0.659, 3.56, 12.89], [4.21, 3.451, 9.007], [7.467, 0.554, 9.758], [7.537, 1.335, 13.329], [1.286, 8.954, 9.211], [6.247, 7.696, 13.975], [0.987, 2.714, 5.593], [4.537, 3.403, 10.59], [1.383, 4.032, 7.744], [1.86, 5.415, 5.581], [4.829, 0.07, 7.869], [0.834, 2.948, 10.308], [6.272, 3.486, 12.558], [2.594, 0.757, 6.666], [7.766, 3.491, 6.661], [1.17, 6.44, 15.223], [0.278, 0.039, 5.786], [2.464, 6.873, 6.052], [6.123, 7.812, 12.271], [0.528, 1.597, 7.975], [0.232, 7.317, 10.799], [1.073, 1.298, 6.445], [1.108, 5.752, 18.781], [8.989, 4.067, 20.819], [7.684, 5.76, 20.227], [1.382, 9.337, 24.002], [-0.089, 9.34, 22.608], [1.5, 2.552, 18.768], [7.882, 9.348, 22.401], [1.384, 2.335, 24.001], [-0.263, 7.349, 18.743], [6.619, 0.722, 20.135], [4.029, 3.938, 17.158], [0.236, 11.088, 24.422], [9.144, 0.681, 20.713], [1.383, 5.833, 23.999], [9.299, 4.086, 22.886], [3.466, 4.096, 20.669], [6.636, 5.839, 23.986], [2.681, 7.586, 24.371], [4.046, 7.588, 22.896], [2.664, 2.34, 17.059], [2.68, 11.086, 24.376], [6.271, 5.681, 18.294], [2.734, 9.27, 14.751], [3.772, 9.546, 18.735], [7.882, 2.338, 22.404], [1.788, 3.65, 16.021], [-0.086, 5.836, 22.603], [4.044, 11.087, 22.898], [2.376, 6.09, 20.306], [9.171, 7.555, 20.654], [3.829, 11.04, 20.856], [1.314, 7.883, 20.081], [2.628, 9.341, 22.416], [8.669, 1.01, 16.321], [1.139, 8.157, 17.179], [6.511, 3.881, 20.136], [3.716, 5.87, 18.898], [5.158, 9.338, 22.602], [4.047, 4.086, 22.895], [2.682, 2.144, 20.323], [6.701, 7.585, 20.318], [5.16, 2.336, 22.609], [8.825, 5.901, 18.675], [9.301, 7.588, 22.884], [2.63, 9.364, 20.39], [7.933, 7.591, 24.354], [5.49, 11.085, 24.42], [6.635, 9.339, 23.987], [7.886, 5.839, 22.401], [4.884, 4.224, 18.904], [0.236, 4.088, 24.422], [7.931, 11.09, 24.364], [2.632, 2.334, 22.415], [1.369, 10.928, 17.265], [0.026, 0.692, 18.71], [3.768, 7.653, 16.913], [6.638, 2.336, 23.991], [9.298, 11.09, 22.888], [2.68, 4.083, 24.371], [7.826, 9.347, 20.112], [7.888, 2.36, 20.352], [5.16, 5.839, 22.601], [5.491, 4.091, 24.417], [0.238, 7.585, 24.417], [3.78, 7.616, 20.765], [7.931, 4.089, 24.357], [2.84, 9.4, 16.712], [2.632, 5.833, 22.415], [5.339, 11.009, 18.463], [-0.086, 2.338, 22.606], [5.492, 7.589, 24.415], [6.914, 9.156, 14.25], [6.653, 1.928, 17.631], [4.187, 2.206, 18.982], [4.037, 0.661, 16.77], [-0.156, 8.876, 14.88], [5.118, 7.634, 18.701], [7.811, 5.673, 16.591], [9.488, 9.418, 18.773], [9.513, 7.081, 16.663], [8.97, 2.158, 18.476], [1.335, 10.92, 20.189], [4.664, 7.787, 14.38], [6.551, 9.385, 18.404], [8.19, 3.522, 16.475], [2.722, 7.521, 12.886], [3.515, 8.567, 13.599], [1.806, 5.301, 13.322], [4.139, 9.661, 12.741], [8.1, 2.162, 17.112], [8.785, 10.259, 14.401], [2.456, 5.654, 16.906], [6.939, 6.524, 14.788], [6.244, 10.16, 12.237]]}, "notes_on_the_results": {"known_limit": "Where our DFT code holds a lanthanide's 4f shell in the core, it uses pslibrary's PAW files with an added f projector. That projector was set by agreement with VASP, so a repeat in VASP isn't wholly independent. "}, "run_times": ["melt and quench of 2 cells with the learned potential PET-MAD, 64 runs (166 atoms): 2,420 to 5,360 s each on 4 vCPUs (AMD EPYC, Intel Xeon).", "r²SCAN relaxation in our DFT code, 128 runs (166 atoms): 146 to 1,028 s each on 16 vCPUs (AMD EPYC, Intel Xeon).", "HSE06 single point in our DFT code, 4 runs (166 atoms): 544 to 955 s each on 16 vCPUs (AMD EPYC, Intel Xeon)."]}